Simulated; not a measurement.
{"formula": "Tl5I3Br2", "space_group": "C2/m", "property": "relaxed structure and formation energy", "method": {"name": "r²SCAN+rVV10", "program": "our DFT code"}, "notes": ["A learned potential took the relaxation's first steps, and DFT finished it. No distortion of lower symmetry was looked for, except any that an order of spins or orbitals brings, so the crystal may be unstable against one.", "The values with spin–orbit coupling rest on a further run, with no atom moved. All the others leave it out. In our tests on six compounds, our DFT code and VASP differed by 0.01 eV per atom on average in the coupling's effect on the formation energy.", "The hull is built from a list of measured and predicted phases of these elements, in the same method. Most of those were relaxed by a learned potential and then loosely by DFT, which in a few left the potential's cell as it was.", "Without spin–orbit coupling, which lowers free atoms of Tl, Pb, Bi and Po, the cohesive energy is too high.", "A label such as Tl1 counts that element's sites, in the structure's order.", "The formation energy is relative to hcp Tl, solid I₂ and solid Br₂.", "Our list of phases has no other structure of this formula, so none was compared.", "Without spin–orbit coupling, the gap in r²SCAN+rVV10 of a halide of Tl or Pb is typically about 10% too narrow.", "With spin–orbit coupling a gap in r²SCAN+rVV10 is usually too narrow, so it needn't be nearer the real one than the gap without."], "values": {"formation_energy_eV_per_atom": -0.789, "energy_above_hull_meV_per_atom": 27, "cohesive_energy_eV_per_atom": 2.7, "band_gap_eV": 2.23, "gap_is_direct": false, "least_direct_gap_eV": 2.25, "density_g_per_cm3": 6.6, "volume_Å3_per_atom": 39.3, "magnetic_order": "none", "formation_energy_with_spin_orbit_eV_per_atom": -0.705, "band_gap_with_spin_orbit_eV": 1.91, "least_direct_gap_with_spin_orbit_eV": 1.91, "dimensions_of_bonding": 3, "is_polar": false, "nearest_neighbours_Å": {"Tl–Br": 3.3, "Tl–I": 3.45}, "neighbours": {"Tl1": "4 Br at 3.31 Å and 2 I at 3.48 Å [TlBr₄I₂ octahedron, angles 86 to 94°]", "Tl2": "3 Br at 3.32 Å and 3 I (2 at 3.46 and 1 at 3.49 Å) [TlBr₃I₃ octahedron, angles 85 to 97°]", "Tl3": "1 Br at 3.30 Å and 5 I (1 at 3.45, 2 at 3.46 and 2 at 3.48 Å) [TlBrI₅ octahedron, angles 86 to 94°]", "I1": "6 Tl (4 at 3.46 and 2 at 3.49 Å)", "I2": "6 Tl (1 at 3.45, 2 at 3.46 and 3 at 3.48 Å)", "Br": "6 Tl (1 at 3.30, 2 at 3.31 and 3 at 3.32 Å)"}, "lowest_mixture_of_other_formulas": [{"formula": "TlI", "space_group": "Cmcm", "share_of_atoms": 0.6, "formation_energy_eV_per_atom": -0.724, "structure_is_from": "the Materials Project"}, {"formula": "TlBr", "space_group": "Pm-3m", "share_of_atoms": 0.4, "formation_energy_eV_per_atom": -0.954, "structure_is_from": "the Materials Project"}], "energy_above_that_mixture_meV_per_atom": 27}, "structure": {"cell": {"a": 16.024, "b": 4.85, "c": 11.555, "beta": 118.93}, "sites": [["Tl", "2a", 0, 0, 0], ["Tl", "4i", 0.1942, 0, 0.8185], ["Tl", "4i", 0.4039, 0, 0.6147], ["I", "2c", 0, 0, 0.5], ["I", "4i", 0.2118, 0, 0.2991], ["Br", "4i", 0.4042, 0, 0.092]], "relaxed_in": "r²SCAN+rVV10", "before_relaxation": {"source": "a calculated one from the Alexandria database", "space_group": "C2/m", "cell": {"a": 16.314, "b": 4.918, "c": 12.044, "beta": 119.53}, "sites": [["Tl", "2a", 0, 0, 0], ["Tl", "4i", 0.1963, 0, 0.8139], ["Tl", "4i", 0.4042, 0, 0.6117], ["I", "2c", 0, 0, 0.5], ["I", "4i", 0.2084, 0, 0.2997], ["Br", "4i", 0.4025, 0, 0.0939]]}}, "notes_on_the_results": {"notes": ["Through its 2 I and 4 Br, Tl1 shares edges with 12 Tl, and corners with 6 Tl (Tl–Br/I–Tl 173 to 179°). Through its 3 I and 3 Br, Tl2 shares edges with 12 Tl, and corners with 6 Tl (Tl–Br/I–Tl 172 to 180°). Through its 5 I and 1 Br, Tl3 shares edges with 12 Tl, and corners with 6 Tl (Tl–Br/I–Tl 172 to 180°).", "The relaxed crystal is itself among the listed phases, one from Alexandria.", "No moments survive from a start with parallel spins.", "The band gap is indirect, from the zone-boundary point k = (0, 0, 0.5) to the zone-boundary point k = (1, 0, −0.5). The least direct gap lies at the zone-boundary point k = (0, 0, 0.5). Here k is in the reciprocal axes of the conventional cell."], "on_the_method": {"known_error": "On compounds with a large volume per atom in our tests, it missed measured formation enthalpies by 0.06 eV per atom and volumes by 1.7% on average. Its competing phases and elements may have used any of our builds. Put on one zero, their energies agreed within 0.13 meV per atom in nine of ten, but about one magnetic run in fifty ended in another state."}}, "run_times": {"relaxation_and_ground_state": ["The learned potential PET-MAD, first guess at the structure, which DFT may not use (10 atoms): 12 s on 4 vCPUs (AMD EPYC).", "Our DFT code, r²SCAN+rVV10 single point, 2 runs (10 atoms): 14 s (24 k-points) and 25 s (30 k-points, spin-polarised) on 4 vCPUs (Intel Xeon).", "Our DFT code, r²SCAN+rVV10 relaxation, 2 runs (10 atoms): 11 s (30 k-points, 7 steps) and 11 s (108 k-points, 2 steps) on 16 vCPUs (Intel Xeon).", "Our DFT code, r²SCAN+rVV10 single point with band energies, 2 runs (10 atoms, 30 k-points): 9 s (bands at 63 k-points) and 10 s (bands at 28 k-points) on 16 vCPUs (Intel Xeon).", "Our DFT code, r²SCAN+rVV10+SOC single point with band energies, 2 runs (10 atoms, 24 k-points): 12 s (bands at 7 k-points) and 19 s (with a search for the band edges over many further k-points) on 16 vCPUs (Intel Xeon).", "Together these used 23 vCPU-minutes."]}}